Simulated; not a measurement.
{"property": "migration barrier of a dopant or an impurity", "host": "Cu2O", "host_structure": "cuprite", "guest": "Au", "defect": "interstitial Au", "charge": 1, "unpaired_electrons": 0, "choice_of_charge": "A rough first look in r²SCAN tried the charges +3, +1 and −1, and set aside +3, for which it had no lowest form that held its carriers. This one was taken as the lowest of the rest over part of the gap. It needn't be the stable one at a given Fermi level.", "definition": "The highest point of the lowest path that was found on which the guest can travel without end in at least one direction, counted from the defect's lowest form (a form is a relaxed local minimum), at a fixed charge and spin. As for diffusion in equilibrium, the path needn't pass through that form, though a guest that starts there has to get out of it first. The guest may take a host atom's site while that atom stays beside it (within 3.3 Å for the lowest form, unless the path has a lower one, and about 4.7 Å on the way, or 0.3 Å more in the larger cell). It leaves out the energy to form the defect, and any trapping at others.", "method": "Plane-wave PAW DFT in our DFT code, on the host's r²SCAN lattice, with the supercell fixed and all atoms free. Forms were relaxed from many starts and joined by climbing-image elastic bands, in r²SCAN at 420 eV, in 96 sites with one mean-value k-point. The search then went on from its low forms and hops in 192 sites with one mean-value k-point. In all it took 323 relaxations and 230 bands in r²SCAN. r²SCAN's barrier is from single points on the deciding structures, at 520 eV with 2×2×2 k-points. HSE06's adds to each of those the change from r²SCAN to HSE06 in the 96-site cell, where both relaxed the forms and the bands. HSE06 had no search of its own. The barrier has no spin polarisation. Single points at 420 eV, with the searches' k-points, then tested the lowest form and the highest saddle against r²SCAN's triplet and, if that lay under 2.5 eV above, against a start with opposite spins. Warnings about magnetism can come from those. A charged cell has a uniform background, and no correction, which would nearly cancel in a barrier. There is no zero-point, thermal, spin–orbit or added dispersion term.", "known_errors": "Against measured barriers of interstitials, r²SCAN missed 13 in covalent semiconductors, mostly silicon, by 0.11 eV on average (at worst 0.75 too low); 5 of H, Li and He in TiO₂, SnO₂ and In₂O₃ by 0.42 eV on average (at worst 1.15 too low); and 10 loosely measured ones, most in nitrides, by 0.43 eV on average (at worst 1.15 too low). HSE06 did about as well. None was of a halogen or in HfO₂, ZrO₂ or Al₂O₃, and a measured barrier can include trapping or be along a harder direction. The search can miss a lower form or path. A second one, with other random starts and twice the effort, moved 3 of 97 barriers by over 0.1 eV. VASP, on the same structures, came within 0.02 eV of 18 r²SCAN barriers of closed-shell defects in hosts with a gap, on average, and 0.11 at worst.", "doubts": ["Some of these results are doubtful; see the notes after them."], "migration_barrier_eV": {"r2SCAN": 0.36, "HSE06": null}, "r2SCAN_barrier_is_for_travel": "in all three dimensions", "why_null": {"HSE06": "The lowest form slid away in the smaller cell, where HSE06's change is taken."}, "directions": {"about": "These are r²SCAN's as relaxed, and those by extent count from form A. Directions and planes are in the conventional cell, and stand for their equivalents, which together may span more dimensions than one path does. All but the lowest had a lighter search, and so are upper bounds.", "r2SCAN_barriers_by_extent_of_travel_eV": {"in all three dimensions": 0.4}}, "path": {"about": "Structures and energies here are r²SCAN's as relaxed, before the final single points, and energies count from form A. A letter stands for all of a form's copies by symmetry, and a hop may be taken either way. Up to five of the lowest forms are listed, with those on the path. Other atoms than those named may lie well off their sites.", "forms": {"A": {"r2SCAN_energy_eV": 0.0, "is": "Au between the sites, with a displaced O atom 2.8 Å from it. Nearest to the guest are 5 Cu at 2.42 to 2.60 Å, 2 O at 2.81 to 2.86 Å and 3 Cu at 2.83 to 2.91 Å."}, "B": {"r2SCAN_energy_eV": 0.2, "is": "Au 0.8 Å from a site of Cu, with a displaced Cu atom 2.5 Å from it. Nearest to the guest are 1 O at 2.25 Å and 4 Cu at 2.49 to 2.65 Å."}, "C": {"r2SCAN_energy_eV": 0.25, "is": "Au 0.6 Å from a site of Cu, with a displaced Cu atom 2.5 Å from it. Nearest to the guest are 1 O at 2.27 Å and 6 Cu at 2.52 to 2.82 Å."}, "D": {"r2SCAN_energy_eV": 0.33, "is": "Au on a site of Cu, with a displaced Cu atom 2.5 Å from it. Nearest to the guest are 2 O at 2.06 to 2.15 Å and 1 Cu at 2.55 Å."}, "E": {"r2SCAN_energy_eV": 0.35, "is": "Au 0.4 Å from a site of Cu, with a displaced Cu atom 2.5 Å from it. Nearest to the guest are 1 O at 2.19 Å and 3 Cu at 2.52 to 2.55 Å."}, "F": {"r2SCAN_energy_eV": 0.39, "is": "Au between the sites. Nearest to the guest are 4 Cu at 2.39 to 2.52 Å, 2 O at 2.51 Å, 4 Cu at 2.75 to 2.85 Å and at least 2 O at 2.97 Å."}}, "hops": [{"hop": 1, "between": ["F", "F"], "largest_moves": "Au by 3.4 Å", "r2SCAN_energies_along_it_eV": [0.38, 0.4, 0.4, 0.38, 0.38, 0.39, 0.4, 0.38, 0.38, 0.38], "is_the_highest": true}], "a_sequence_of_hops_that_repeats": [1], "at_the_highest_saddle": "Nearest to the guest are 7 Cu at 2.38 to 2.85 Å, 2 O at 2.48 to 2.52 Å and 1 O at 2.97 Å.", "r2SCAN_top_of_the_lowest_path_found_that_passes_through_A_as_relaxed_eV": 0.46}, "other_spins_with_energies_over_this_lowest_form": [{"unpaired_electrons": 2, "lowest_form_eV": {"r2SCAN_in_the_smaller_cell": 0.14}, "top_of_its_path_eV": {"r2SCAN_in_the_smaller_cell": 0.86}}], "r2SCAN_as_relaxed_by_sites_in_the_supercell_eV": {"96": 0.32, "192": 0.4}, "structures": {"about": "The cells are the host's r²SCAN ones. The atoms are those within 4.5 Å of the guest, in Å from it, as r²SCAN relaxed them. The saddle needn't lie beside the lowest form.", "space_group": "Pn-3m (224)", "conventional_cell_ang": [[4.246, 0.0, 0.0], [0.0, 4.246, 0.0], [0.0, 0.0, 4.246]], "supercell_ang": [[8.491, 8.491, 8.491], [-8.491, 8.491, -8.491], [-8.491, 8.491, 8.491]], "lowest_form": ["Au 0.00 0.00 0.00", "Cu -0.12 -2.40 0.31", "Cu -2.38 0.74 -0.47", "Cu 2.34 0.91 0.45", "Cu -0.24 0.93 -2.36", "Cu 0.21 0.84 2.45", "O -1.84 0.05 -2.13", "Cu -1.72 -1.74 -1.41", "Cu 0.14 2.82 0.32", "O 1.31 2.03 1.53", "Cu 1.98 -1.34 -1.66", "O 3.16 -0.29 -0.69", "Cu -1.94 -1.47 2.19", "O 1.28 -2.63 1.56", "O -0.94 -0.36 3.28", "O -2.99 1.61 1.08", "Cu 2.23 -1.37 2.49", "O 1.19 1.94 -2.91", "O 1.02 -2.46 -2.80", "O -1.00 3.75 -0.82", "Cu -2.04 2.71 2.22", "Cu -0.05 -3.64 -1.84", "Cu 2.22 2.95 -1.78", "Cu -2.24 2.97 -1.96", "Cu 0.01 -1.42 -3.96", "O -3.14 -2.54 1.25", "Cu 2.26 -3.61 0.36", "Cu -2.17 -3.69 0.17", "Cu 0.10 -3.64 2.55", "Cu -4.21 -1.43 0.22"], "highest_saddle": ["Au 0.00 0.00 0.00", "Cu 0.57 2.20 0.71", "Cu -0.01 -0.92 -2.25", "Cu -2.29 -0.88 0.11", "O -1.14 -1.94 -1.04", "O 1.61 0.89 1.72", "Cu 2.51 -0.27 0.53", "Cu 0.41 -0.27 2.57", "Cu 0.05 -2.72 0.14", "Cu -1.70 1.64 -1.60", "O -0.69 2.83 -0.57", "O 1.18 0.42 -2.86", "Cu 2.19 1.53 -1.75", "O -2.91 0.45 1.29", "Cu -1.84 1.57 2.33", "O 3.21 -1.48 -0.70", "O -0.80 -1.47 3.30", "Cu 2.22 -2.58 -1.82", "O 1.24 -3.47 1.34", "Cu -1.92 -2.58 2.31", "O -2.80 0.64 -2.73", "Cu 2.34 -2.46 2.43", "Cu -2.19 -2.91 -2.11", "Cu 0.22 1.59 -3.91", "Cu 0.26 3.84 -1.77", "Cu 2.61 1.98 2.72", "O 3.25 2.71 -0.77", "Cu -3.98 1.60 0.33", "Cu -1.89 3.85 0.37", "Cu -1.93 -0.44 -3.96", "O -0.86 2.74 3.39", "Cu -4.03 -0.43 -1.84"]}, "notes_on_the_results": {"doubts": ["The lowest form's or the saddle's largest moves, in the smaller cell and then in HSE06, add up to over 0.8 Å, so HSE06's value is less sure."]}, "warnings_in_any_run_including_those_set_aside": {"cutoff_below_recommended": "The cutoff of 420 eV is below the recommended 500 eV.", "lost_moment": "An atom or the cell lost its initial magnetic moment.", "neb_end_point": "The last end point has a residual force of 0.797 eV/Å, so the barrier from this end point is underestimated.", "changed_spin": "The magnetic moment of an atom or the cell changed by 0.0 Bohr magnetons between two SCF runs.", "neb_electronic_states": "The barrier may be based on energies from two different electronic states.", "barrier_in_doubt": "The path is highest at an end point, so it has no barrier, to the accuracy of force_tolerance.", "changed_orbitals": "An atom's p, d or f electrons moved to other orbitals or atoms between two SCF runs.", "gap_may_close": "At image 1: The band gap may be spurious or overestimated because this calculation uses exact exchange with too few k-points."}, "run_times": ["a first look at one charge, with several r²SCAN relaxations side by side, in our DFT code (97 atoms): 616 s on 16 vCPUs (AMD EPYC).", "a stretch of the search, which is many r²SCAN relaxations and elastic bands, in our DFT code, 21 runs (97 to 193 atoms): 2,625 to 7,365 s each on 16 vCPUs (AMD EPYC).", "r²SCAN single point, in our DFT code, 6 runs (97 atoms): 20 to 38 s each on 16 vCPUs (AMD EPYC).", "r²SCAN single point, at the higher cutoff and on the finer mesh, in our DFT code, 11 runs (193 atoms): 287 to 943 s each on 16 vCPUs (AMD EPYC, Intel Xeon).", "relaxations in r²SCAN and then in HSE06, in our DFT code, 5 runs (97 atoms): 348 to 703 s each on 16 vCPUs (AMD EPYC, Intel Xeon).", "elastic bands in r²SCAN and then in HSE06, with their ends' relaxations, in our DFT code, 6 runs (97 atoms): 867 to 5,765 s each on 16 vCPUs (AMD EPYC, Intel Xeon).", "HSE06 single point, in our DFT code, 2 runs (97 atoms): 114 to 328 s each on 16 vCPUs (AMD EPYC).", "r²SCAN single points that test a closed shell against spin-polarised states, in our DFT code (193 atoms): 725 s on 16 vCPUs (AMD EPYC).", "r²SCAN and HSE06 single points that test a closed shell against spin-polarised states, in our DFT code, 2 runs (97 atoms): 920 to 1,266 s each on 16 vCPUs (AMD EPYC).", "a stretch of the search, which is many r²SCAN relaxations and elastic bands, in our DFT code, 5 runs (193 atoms): 5,770 to 8,293 s each on 32 vCPUs (AMD EPYC).", "elastic bands in r²SCAN and then in HSE06, with their ends' relaxations, in our DFT code, 2 runs (97 atoms): 3,675 to 3,704 s each on 32 vCPUs (AMD EPYC, Intel Xeon)."]}